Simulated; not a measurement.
{"formula": "Ba2NiP3", "space_group": "P2_1/c", "property": "electric field gradients and quadrupole couplings", "method": {"name": "r²SCAN", "program": "our DFT code", "known_error": "In our tests on 74 crystals, 83 quadrupole couplings of various elements lay typically 10% from the measured ones, and within 25% four times in five, though small ones can be far off."}, "notes": ["The gradients are for atoms at rest. Vzz is the tensor's principal value of largest size. A coupling is the size of eQVzz/h, for the isotope's tabulated quadrupole moment Q (Stone, IAEA, INDC(NDS)-0833, 2021). A site's number counts its element's sites in the structure's order.", "The gradient at Ni is less sure than the known error says. In our repeats of gradients over 0.3 × 10²¹ V/m² that passed our other checks, our DFT code's and VASP's sizes differed by over a quarter at 17 of 48 sites of Ni and 12 of 44 of Ir, against 4% of all others."], "caution": "Some of these results are doubtful; see the notes after them.", "values": {"sites": {"Ba1": {"Vzz_1e21_V_per_m2": -5.45, "asymmetry": 0.1, "Vzz_axis": "towards a neighbouring P", "isotope": "137Ba", "quadrupole_coupling_size_MHz": 31.1, "highest_NQR_line_MHz": 15.6}, "Ba2": {"Vzz_1e21_V_per_m2": -4.95, "asymmetry": 0.86, "Vzz_axis": "at 49° to its shortest bond (to P)", "isotope": "137Ba", "quadrupole_coupling_size_MHz": 28.2, "highest_NQR_line_MHz": 15.8}, "Ni": {"Vzz_1e21_V_per_m2": 3.88, "asymmetry": 0.67, "isotope": "61Ni", "quadrupole_coupling_size_MHz": 15.2, "highest_NQR_line_MHz": 8.16}, "P1": {"Vzz_1e21_V_per_m2": 7.38, "asymmetry": 0.57}, "P2": {"Vzz_1e21_V_per_m2": 7.25, "asymmetry": 0.12}, "P3": {"Vzz_1e21_V_per_m2": 7.75, "asymmetry": 0.66}}}, "structure": {"cell": {"a": 6.476, "b": 6.933, "c": 12.894, "beta": 90.16}, "sites": [["Ba", "4e", 0.1184, 0.2462, 0.1623], ["Ba", "4e", 0.3284, 0.7475, 0.0588], ["Ni", "4e", 0.3947, 0.6005, 0.3019], ["P", "4e", 0.1946, 0.0962, 0.4013], ["P", "4e", 0.2049, 0.0908, 0.8966], ["P", "4e", 0.4092, 0.5825, 0.7979]], "relaxed_in": "r²SCAN", "starting_structure": "a guess, made by putting other elements into another crystal's structure, and relaxing or resizing it with learned potentials"}, "ground_state": {"method": "r²SCAN", "program": "our DFT code", "energy_above_hull_meV_per_atom": 44, "magnetic_order": "none"}, "notes_on_the_results": {"notes": ["At Ni, P1, P2 and P3, a coarser mesh of k-points may change the gradient by up to a quarter, or by 0.04 × 10²¹ V/m² where it is small.", "Where the asymmetry is near 1, Vzz's sign and axis say little."]}, "run_times": {"this_property": ["Our DFT code, r²SCAN single point with electric field gradients, 2 runs (24 atoms): 17 s (168 k-points) and 34 s (336 k-points) on 16 vCPUs (AMD EPYC)."]}}